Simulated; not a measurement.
{"formula": "CsRb2Sb2Br9", "space_group": "P-3m1", "property": "relaxed structure and formation energy", "method": {"name": "r²SCAN+rVV10", "program": "dft"}, "notes": ["A learned potential took the relaxation's first steps, and DFT finished it. No distortion of lower symmetry was looked for, except any that an order of spins or orbitals brings, so the crystal may be unstable against one.", "The values with spin–orbit coupling rest on a further run, with no atom moved. All the others leave it out.", "The hull is built from a list of measured and predicted phases of these elements, in the same method. Most of those were relaxed by a learned potential and then loosely by DFT, which in a few left the potential's cell as it was.", "A label such as Br1 counts that element's sites, in the structure's order.", "The formation energy is relative to bcc Cs, bcc Rb, rhombohedral Sb and solid Br₂.", "Our list of phases has no other structure of this formula, so none was compared.", "The gap of a halide in r²SCAN+rVV10 is typically 25 to 35% too narrow, by our tests.", "With spin–orbit coupling a gap in r²SCAN+rVV10 is usually too narrow, so it needn't be nearer the real one than the gap without."], "structure": {"cell": {"a": 7.782, "c": 9.584}, "sites": [["Cs", "1a", 0, 0, 0], ["Rb", "2d", "1/3", "2/3", 0.333], ["Sb", "2d", "1/3", "2/3", 0.8072], ["Br", "3e", 0.5, 0, 0], ["Br", "6i", 0.1673, 0.8327, 0.6568]], "relaxed_in": "r²SCAN+rVV10", "before_relaxation": {"source": "a calculated one, made by putting other elements into a structure from the Materials Project or the Crystallography Open Database and relaxing it with the learned potential PET-OMat", "space_group": "P-3m1", "cell": {"a": 8.052, "c": 9.861}, "sites": [["Cs", "1a", 0, 0, 0], ["Rb", "2d", "1/3", "2/3", 0.3311], ["Sb", "2d", "1/3", "2/3", 0.8129], ["Br", "3e", 0.5, 0, 0], ["Br", "6i", 0.1729, 0.8271, 0.6622]]}}, "values": {"formation_energy_eV_per_atom": -1.3, "energy_above_hull_meV_per_atom": 9, "cohesive_energy_eV_per_atom": 2.83, "band_gap_eV": 1.96, "gap_is_direct": true, "least_direct_gap_eV": 1.96, "density_g_per_cm3": 4.18, "volume_Å3_per_atom": 35.91, "magnetic_order": "none", "formation_energy_with_spin_orbit_eV_per_atom": -1.293, "band_gap_with_spin_orbit_eV": 1.83, "least_direct_gap_with_spin_orbit_eV": 1.87, "dimensions_of_bonding": 3, "is_polar": false, "nearest_neighbours_Å": {"Sb–Br": 2.66, "Rb–Br": 3.83, "Cs–Br": 3.89}, "neighbours": {"Cs": "12 Br (6 at 3.89 and 6 at 3.99 Å) [CsBr₁₂ cuboctahedron]", "Rb": "12 Br (3 at 3.83, 6 at 3.89 and 3 at 3.90 Å) [RbBr₁₂ cuboctahedron]", "Sb": "6 Br (3 at 2.66 and 3 at 2.91 Å) [SbBr₆ octahedron, angles 84 to 93°]", "Br1": "2 Sb at 2.91 Å (180° apart), 2 Cs at 3.89 Å and 2 Rb at 3.90 Å", "Br2": "1 Sb at 2.66 Å, 3 Rb (1 at 3.83 and 2 at 3.89 Å) and 1 Cs at 3.99 Å"}, "lowest_mixture_of_other_formulas": [{"formula": "Rb3Sb2Br9", "space_group": "P2_1/c", "share_of_atoms": 0.667, "formation_energy_eV_per_atom": -1.288, "structure_is_from": "the Materials Project"}, {"formula": "Cs3Sb2Br9", "space_group": "P-3m1", "share_of_atoms": 0.333, "formation_energy_eV_per_atom": -1.349, "structure_is_from": "the Materials Project"}], "energy_above_that_mixture_meV_per_atom": 9}, "notes_on_the_results": {"notes": ["Through its 6 Br, Sb shares corners with 3 Sb (Sb–Br–Sb 180°). That count leaves out Cs and Rb.", "No moments survive from a start with parallel spins.", "The band gap is direct, at Γ."], "on_the_method": {"known_error": "On compounds with a large volume per atom in our tests, it missed measured formation enthalpies by 0.06 eV per atom and volumes by 1.7% on average. Its competing phases and elements may have used any of our builds. Put on one zero, their energies agreed within 0.13 meV per atom in nine of ten, but about one magnetic run in fifty ended in another state."}}, "run_times": {"relaxation_and_ground_state": ["The learned potential PET-MAD, first guess at the structure, which DFT may not use (14 atoms): 10 s on 4 vCPUs (AMD EPYC).", "r²SCAN+rVV10 single point, 2 runs (14 atoms, 18 k-points): 11 s and 25 s (spin-polarised) on 4 vCPUs (Intel Xeon).", "r²SCAN+rVV10 relaxation, 2 runs (14 atoms): 33 s (18 k-points, 9 steps) and 34 s (100 k-points, 2 steps) on 4 vCPUs (Intel Xeon).", "r²SCAN+rVV10 single point with band energies, 3 runs (14 atoms, 18 k-points): from 8 s (bands at 12 k-points) to 18 s (bands at 44 k-points) on 4 vCPUs (Intel Xeon), summing to 42 s.", "r²SCAN+rVV10+SOC single point with band energies (14 atoms, 18 k-points, bands at 9 k-points): 9 s on 16 vCPUs (Intel Xeon).", "r²SCAN+rVV10+SOC single point with band energies (14 atoms, 18 k-points, with a search for the band edges over many further k-points): 3 s on one H100 GPU.", "Together these used 13 vCPU-minutes and 3 s of an H100."]}}